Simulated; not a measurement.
{"formula": "TaSnSb", "space_group": "Fddd", "property": "optical response and colour of a metal", "method": {"name": "r²SCAN", "program": "dft", "known_error": "In our tests on 21 metals, its reflectance near 633 nm missed the measured one by 4 percentage points in the median, but by 19 to 28 in copper, TiN and AuAl₂, and in an earlier test by 38 in VN."}, "notes": ["The spectrum is that of independent particles, without local fields or spin–orbit coupling. The free electrons' damping isn't calculated, but taken as 0.1 eV. The transitions between bands are smeared by 0.1 eV, and their lifetimes, which would smooth peaks and dips, are left out.", "A reflectance is a flat surface's at normal incidence, and the colour is that of its mirror reflection in daylight. They and ε are means over polarisations. The film is free-standing and has that mean ε, and the sunlight is AM1.5G. The sphere is far smaller than the wavelength, and a value for a range is a mean over photon energy. The dip is the lowest clear local minimum from 390 to 750 nm, and its place is only rough.", "The lowest plasmon is taken as the first energy at which ε₁ rises through zero with an ε₂ under 2, or under 5 if that zero is sharp. The strongest peak of energy loss can lie far higher. Over 8 eV ε₁ often grazes zero, so the plasmon can be many eV wide, and another zero could have counted. Its energy hasn't been tested against measurement.", "The remaining notes are on the crystal's structure and ground state.", "r²SCAN puts grey tin, the reference for Sn, about 0.1 eV per atom too far below white tin, the metal (against the real difference in Mehl et al., arXiv:2010.07168). So a metal's formation energy can be about 0.1 eV too high for each Sn atom, as our fit to measured intermetallics also finds, with a wide scatter. That changes its energy above the hull only where elemental Sn is a competing phase."], "values": {"unscreened_plasma_energy_of_free_electrons_eV": 2.96, "least_unscreened_plasma_energy_over_polarisations_eV": 2.51, "polarisation_of_plasmon_and_onset": "along a", "lowest_plasmon_eV": 16.98, "interband_onset_eV": null, "reflectance_percent": {"450 nm": 51, "550 nm": 53, "633 nm": 53, "650 nm": 53}, "permittivity_at_633_nm": {"ε1": 12, "ε2": 25}, "dip_in_reflectance": {"wavelength_nm": 440, "reflectance_percent": 51}, "interband_ε2": {"0.5 eV": 31, "0.75 eV": 27, "1 eV": 26, "1.25 eV": 24, "1.5 eV": 29, "2 eV": 25, "3 eV": 23, "5 eV": 15}, "colour_CIELAB": {"L*": 78, "a*": -1, "b*": 1, "C*": 2}, "sunlight_absorbed_by_an_opaque_piece_percent": 46, "daylight_through_a_10_nm_film_percent": 17, "width_of_hyperbolic_range_eV": 0.0, "absorption_of_a_small_sphere_in_water_um2_per_um3": {"400 to 700 nm": 9.0, "700 to 1350 nm": 3.5}, "mean_interband_ε2_from_800_to_2500_nm": 27}, "structure": {"origin_choice": 2, "cell": {"a": 5.524, "b": 9.858, "c": 19.448}, "sites": [["Ta", "16g", 0.125, 0.125, 0.2515], ["Sn", "16f", 0.125, 0.2937, 0.125], ["Sb", "16g", 0.125, 0.125, 0.5504]], "relaxed_in": "r²SCAN", "starting_structure": "a calculated one from the Alexandria database"}, "ground_state": {"method": "r²SCAN", "program": "dft", "energy_above_hull_meV_per_atom": 55, "magnetic_order": "none"}, "notes_on_the_results": {"notes": ["The free electrons' plasma energy is 2.96 eV (3.4 along a, 2.9 along b and 2.5 along c). The plasmon is given for light polarised along a, where the crystal conducts best. That polarisation's ε₁ first rises through zero at 0.61 eV, but with an ε₂ of 26 that is too damped to count as a plasmon. The lowest zero that is sharp, or has little loss, is the plasmon at 16.98 eV.", "For light polarised along a, the ε₂ of the transitions between bands is already over 1 at 0.3 eV, the lowest energy that is looked at, so no onset is given. A clear window, in which it stays under 1 just above the plasmon, is looked for only where the plasmon lies under 5 eV.", "At 633 nm, depending on the polarisation, it reflects 54% along a, 52% along b and 54% along c, a contrast of 2 points.", "The absorption of a small sphere of it in water has no strong, clear peak between 0.5 and 5 eV, but rises to 34 μm² per μm³ by 5 eV. The sphere's plasmon needs ε₁ near −3.5 and a small ε₂.", "From 3.55 eV to 4.02 eV, ε₁ is negative for one polarisation and positive for another, and that is the widest of several such stretches. But to count as hyperbolic it has to be larger in size than ε₂ in both, and no such range is 0.05 eV wide. Within that stretch it comes nearest at 3.89 eV, where ε is −0.30 + 19i along a, −1.4 + 22i along b and 1.2 + 20i along c."]}, "run_times": {"this_property": ["r²SCAN single point with independent-particle optics (12 atoms, 320 k-points, 160-point k-mesh for the optics, 180 bands, k·p interpolation between the k-points): 2.7 min on 4 vCPUs (AMD EPYC)."]}}